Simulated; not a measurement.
{"molecule": "LaCl3(OH2)", "what": "The cross section and rate for the ionisation of aquatrichlorolanthanum by electrons, with its polarisability, in the gas", "formula": "H2Cl3LaO", "ligands": {"OH2": "aqua"}, "about": "Each species is calculated as one molecule in vacuum, in its lowest form found. Molecules are chosen to fill series, and some have never been made.", "series": ["The ions of MCl3(OH2), in the gas", "The ions of LaCl3L (L neutral), in the gas"], "method": {"structure": "The lowest form found of the neutral, a singlet, from starts that the learned potential OrbMol-v2 proposed. It was relaxed in ωB97X-D3(BJ), in PySCF.", "cross_section": "The binary-encounter-Bethe (BEB) model of Kim and Rudd (Phys. Rev. A 50, 3954), a formula with no fitted constant, on the binding and kinetic energies of Hartree–Fock orbitals from PySCF 2.15.1. Those are in def2-TZVP. The level with the largest share (94%) of the orbital that ωB97X-D3(BJ)'s ion lacks is moved to ωB97M-V's vertical ionisation energy, as is any that lies above that, and the others keep Hartree–Fock's energies, which are often too deep. The rates depend strongly on those levels, so they're rougher than the peak. It's the total over all the ions that a collision gives, but leaves out excitation followed by autoionisation. Orbitals of like energies are listed together. Atoms beyond Ne have that basis uncontracted, and SBKJC core potentials, after Huo and Kim (Chem. Phys. Lett. 319, 576). Ionisation from those cores is left out.", "on_G₀W₀'s_levels": "The same sum, on ωB97X-D3(BJ)'s orbitals in that basis, with their binding energies from PySCF's G₀W₀ (density-fitted, by analytic continuation), and with no level moved. Each estimates a band of the photoelectron spectrum, without spin–orbit coupling, though beyond about 20 eV a real band often breaks up into satellites. Levels that DFT puts deeper than 40 eV only keep DFT's energies, and are marked so. A level's make-up is Löwdin's, in the free atoms' orbitals.", "dipole_and_polarisability": "ωB97M-V without its VV10 term, in PySCF, with all electrons in x2c-TZVPPall and diffuse functions. The polarisability is the electronic part alone, from the dipole in small static fields."}, "checks_against_measurements": ["On 1 measured peak cross section of a transition metal's compound, BEB on Hartree–Fock's levels is off by 0.30 Å² (2.0%), but that is too few to judge. BEB on G₀W₀'s levels is off by 9.7%.", "The rates, and the cross sections away from the peak, aren't checked.", "On 23 measured first photoelectron bands of transition metals' compounds (mostly closed shells), G₀W₀ is off by a mean of 0.25 eV (2.6%) and at most 0.7 eV, which passes the limit of 5% that was set beforehand. Their deeper levels aren't checked.", "On 16 measured polarisabilities (of hydrides, halides, three metallocenes and OsO4), ωB97M-V is off by a mean of 0.31 Å³ (3.6%), which passes the limit of 6% that was set beforehand, as do its trends. It had no case like this one, so this counts as unchecked."], "vertical_ionisation_energy_eV": {"ωB97M-V": 10.94, "PBE0-D3(BJ)": 10.34, "r²SCAN-D4": 10.02, "B2GP-PLYP-D3(BJ)": 10.91, "CCSD(T)": 10.98}, "Hartree–Fock_orbitals_[binding_eV,kinetic_eV,electrons]": [[11.8, 23.7, 4, "moved to the ionisation energy"], [12.0, 22.1, 6], [12.2, 21.6, 2], [12.6, 22.6, 4], [12.9, 23.0, 2], [17.0, 60.8, 2], [19.0, 57.7, 2], [22.4, 49.4, 2], [26.8, 21.0, 4], [28.2, 14.9, 2], [29.1, 24.8, 2], [30.4, 17.9, 4], [39.7, 71.3, 2], [49.9, 17.0, 2], [562.4, 794.4, 2]], "BEB_cross_section_Å²": {"12 eV": 0.284, "15 eV": 2.84, "20 eV": 6.8, "30 eV": 11.7, "50 eV": 15.8, "70 eV": 16.6, "100 eV": 16.0, "200 eV": 12.5, "500 eV": 7.21, "1000 eV": 4.34}, "its_peak": {"eV": 71, "Å²": 16.6}, "BEB_rate_coefficient_for_Maxwellian_electrons_m³_per_s": {"kT = 2 eV": {"value": 3.6e-16, "with_the_methods'_highest_and_lowest_ionisation_energies": [3.6e-16, 4.8e-16]}, "kT = 3 eV": {"value": 3.4e-15, "with_the_methods'_highest_and_lowest_ionisation_energies": [3.4e-15, 4.1e-15]}, "kT = 5 eV": {"value": 2.3e-14, "with_the_methods'_highest_and_lowest_ionisation_energies": [2.3e-14, 2.6e-14]}, "kT = 10 eV": {"value": 1.2e-13, "with_the_methods'_highest_and_lowest_ionisation_energies": [1.2e-13, 1.3e-13]}}, "on_G₀W₀'s_levels": {"G₀W₀_levels_[binding_eV,kinetic_eV,electrons,make-up]": [[11.1, 23.2, 8, "97% Cl 3p"], [11.5, 22.1, 4, "90% Cl 3p"], [11.9, 22.6, 4, "83% Cl 3p"], [12.1, 23.1, 2, "90% Cl 3p"], [15.2, 60.6, 2, "95% O 2p"], [17.5, 59.1, 2, "81% O 2p"], [21.3, 50.4, 2, "70% O 2p, 27% H 1s"], [23.0, 18.7, 4, "77% Cl 3s"], [23.6, 14.9, 2, "87% Cl 3s"], [26.9, 25.1, 2, "97% La 5p"], [27.1, 20.4, 4, "79% La 5p"], [35.0, 71.6, 2, "70% O 2s, 24% H 1s"], [45.0, 17.3, 2, "98% La 5s", "DFT's"], [525.7, 793.8, 2, "100% O 1s", "DFT's"]], "BEB_cross_section_Å²": {"12 eV": 0.567, "15 eV": 3.65, "20 eV": 7.97, "30 eV": 13.5, "50 eV": 17.8, "70 eV": 18.5, "100 eV": 17.7, "200 eV": 13.7, "500 eV": 7.84, "1000 eV": 4.71}, "its_peak": {"eV": 68, "Å²": 18.5}, "BEB_rate_coefficient_for_Maxwellian_electrons_m³_per_s": {"kT = 2 eV": 4.8e-16, "kT = 3 eV": 4.3e-15, "kT = 5 eV": 2.8e-14, "kT = 10 eV": 1.4e-13}, "agreement": "Its first level, at 11.04 eV, is 1% above ωB97M-V's vertical ionisation energy without its spin–orbit shift. Its peak is 12% above that on Hartree–Fock's levels, and its rate at kT = 3 eV is 26% above theirs."}, "in_ωB97M-V": {"dipole_moment_D": 3.43, "mean_polarisability_Å³": 14.2}, "atoms_in_ωB97X-D3(BJ)_Å": "La 0.000 0.000 0.000; Cl 2.232 -1.283 0.432; Cl -0.067 2.055 -1.635; Cl -2.250 -0.942 0.966; O -0.415 1.819 1.729; H -1.212 1.681 2.256; H -0.465 2.704 1.348", "run_times": ["ωB97X-D3(BJ) relaxations of a neutral species, with its vibrations, and its single points in four functionals and with spin–orbit coupling, and its ions at that structure, its Hartree–Fock orbitals and its dipole in small fields, in PySCF (7 atoms): 556 s on 8 vCPUs (AMD EPYC).", "ωB97X-D3(BJ) single points of a neutral and its cation, with the neutral's Hartree–Fock orbitals and G0W0 levels, in PySCF (7 atoms): 82 s on 4 vCPUs (Intel Xeon)."]}